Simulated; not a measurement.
{"formula": "Ga7S10", "space_group": "R32", "property": "shifts of the vibrations at Γ with pressure", "method": {"name": "harmonic modes at Γ, from force constants by perturbation theory in r²SCAN, in cells with 2% less and more volume, with the shape and atoms relaxed", "program": "The DFT code, with our own scripts for the modes and their slopes", "known_error": "In our tests on 14 insulators without moments, half of 62 measured slopes, all under 10 cm⁻¹ per GPa, were met within 0.4, and nine in ten within 1.1."}, "notes": ["A Grüneisen parameter is −d ln ν/d ln V, and a slope is that times the frequency over the bulk modulus, both at zero pressure and 0 K.", "In our tests, two codes' Grüneisen parameters differed by up to 0.15 for lines above 170 cm⁻¹, and mostly by up to 0.4 for those from 90 to 150, and none under 90 was compared. For a line near 90 cm⁻¹ that pressure softens fast, they were −5.9 and −4.4.", "Polar modes are taken at their transverse frequencies.", "The remaining notes are on the crystal's structure and ground state.", "The gap in r²SCAN is typically 20 to 30% too narrow, by our tests."], "values": {"highest_mode_slope_cm-1_per_GPa": 8.5, "highest_mode_gruneisen_parameter": 0.55, "least_gruneisen_parameter_of_modes_from_50_cm-1": 0.09, "modes": [{"frequency_cm-1": 61, "symmetry": "A1", "allowed_in": "Raman", "gruneisen_parameter": 0.4, "slope_cm-1_per_GPa": 1.0, "kinetic_energy_and_motion": "Ga 62%, S 38%"}, {"frequency_cm-1": 70, "symmetry": "E", "allowed_in": "Raman and infrared", "gruneisen_parameter": 0.6, "slope_cm-1_per_GPa": 1.5, "kinetic_energy_and_motion": "Ga 65%, S 35%"}, {"frequency_cm-1": 71, "symmetry": "A2", "allowed_in": "infrared", "gruneisen_parameter": 0.9, "slope_cm-1_per_GPa": 2.4, "kinetic_energy_and_motion": "S 54%, Ga 46%"}, {"frequency_cm-1": 73, "symmetry": "E", "allowed_in": "Raman and infrared", "gruneisen_parameter": 0.1, "slope_cm-1_per_GPa": 0.3, "kinetic_energy_and_motion": "Ga 64%, S 36%"}, {"frequency_cm-1": 84, "symmetry": "A2", "allowed_in": "infrared", "gruneisen_parameter": 0.5, "slope_cm-1_per_GPa": 1.7, "kinetic_energy_and_motion": "Ga 62%, S 38%"}, {"frequency_cm-1": 85, "symmetry": "A2", "allowed_in": "infrared", "gruneisen_parameter": 0.3, "slope_cm-1_per_GPa": 1.1, "kinetic_energy_and_motion": "S 57%, Ga 43%"}, {"frequency_cm-1": 85, "symmetry": "E", "allowed_in": "Raman and infrared", "gruneisen_parameter": 0.3, "slope_cm-1_per_GPa": 0.8, "kinetic_energy_and_motion": "Ga 65%, S 35%"}, {"frequency_cm-1": 94, "symmetry": "A1", "allowed_in": "Raman", "gruneisen_parameter": 0.3, "slope_cm-1_per_GPa": 1.1, "kinetic_energy_and_motion": "Ga 64%, S 36%"}, {"frequency_cm-1": 95, "symmetry": "E", "allowed_in": "Raman and infrared", "gruneisen_parameter": 0.2, "slope_cm-1_per_GPa": 0.8, "kinetic_energy_and_motion": "Ga 76%, S 24%"}, {"frequency_cm-1": 95, "symmetry": "A2", "allowed_in": "infrared", "gruneisen_parameter": 0.3, "slope_cm-1_per_GPa": 0.9, "kinetic_energy_and_motion": "Ga 66%, S 34%"}, {"frequency_cm-1": 100, "symmetry": "E", "allowed_in": "Raman and infrared", "gruneisen_parameter": 0.3, "slope_cm-1_per_GPa": 1.0, "kinetic_energy_and_motion": "Ga 68%, S 32%"}, {"frequency_cm-1": 102, "symmetry": "E", "allowed_in": "Raman and infrared", "gruneisen_parameter": 0.6, "slope_cm-1_per_GPa": 2.1, "kinetic_energy_and_motion": "Ga 67%, S 33%"}, {"frequency_cm-1": 105, "symmetry": "E", "allowed_in": "Raman and infrared", "gruneisen_parameter": 0.2, "slope_cm-1_per_GPa": 0.9, "kinetic_energy_and_motion": "S 74%, Ga 26%"}, {"frequency_cm-1": 111, "symmetry": "A2", "allowed_in": "infrared", "gruneisen_parameter": 0.2, "slope_cm-1_per_GPa": 1.1, "kinetic_energy_and_motion": "Ga 74%, S 26%"}, {"frequency_cm-1": 112, "symmetry": "E", "allowed_in": "Raman and infrared", "gruneisen_parameter": 0.3, "slope_cm-1_per_GPa": 1.4, "kinetic_energy_and_motion": "Ga 68%, S 32%"}, {"frequency_cm-1": 117, "symmetry": "A1", "allowed_in": "Raman", "gruneisen_parameter": 0.5, "slope_cm-1_per_GPa": 2.1, "kinetic_energy_and_motion": "Ga 76%, S 24%"}, {"frequency_cm-1": 118, "symmetry": "E", "allowed_in": "Raman and infrared", "gruneisen_parameter": 0.2, "slope_cm-1_per_GPa": 0.7, "kinetic_energy_and_motion": "Ga 75%, S 25%"}, {"frequency_cm-1": 126, "symmetry": "A1", "allowed_in": "Raman", "gruneisen_parameter": 0.6, "slope_cm-1_per_GPa": 2.9, "kinetic_energy_and_motion": "Ga 57%, S 43%"}, {"frequency_cm-1": 127, "symmetry": "E", "allowed_in": "Raman and infrared", "gruneisen_parameter": 0.2, "slope_cm-1_per_GPa": 1.1, "kinetic_energy_and_motion": "Ga 66%, S 34%"}, {"frequency_cm-1": 135, "symmetry": "E", "allowed_in": "Raman and infrared", "gruneisen_parameter": 0.1, "slope_cm-1_per_GPa": 0.6, "kinetic_energy_and_motion": "Ga 69%, S 31%"}, {"frequency_cm-1": 136, "symmetry": "A2", "allowed_in": "infrared", "gruneisen_parameter": 0.2, "slope_cm-1_per_GPa": 1.1, "kinetic_energy_and_motion": "S 63%, Ga 37%"}, {"frequency_cm-1": 141, "symmetry": "E", "allowed_in": "Raman and infrared", "gruneisen_parameter": 0.2, "slope_cm-1_per_GPa": 0.8, "kinetic_energy_and_motion": "S 69%, Ga 31%"}, {"frequency_cm-1": 148, "symmetry": "E", "allowed_in": "Raman and infrared", "gruneisen_parameter": 0.2, "slope_cm-1_per_GPa": 1.1, "kinetic_energy_and_motion": "Ga 63%, S 37%"}, {"frequency_cm-1": 151, "symmetry": "A2", "allowed_in": "infrared", "gruneisen_parameter": 0.2, "slope_cm-1_per_GPa": 1.0, "kinetic_energy_and_motion": "Ga 73%, S 27%"}, {"frequency_cm-1": 154, "symmetry": "E", "allowed_in": "Raman and infrared", "gruneisen_parameter": 0.2, "slope_cm-1_per_GPa": 1.0, "kinetic_energy_and_motion": "Ga 62%, S 38%"}, {"frequency_cm-1": 158, "symmetry": "A2", "allowed_in": "infrared", "gruneisen_parameter": 0.2, "slope_cm-1_per_GPa": 1.5, "kinetic_energy_and_motion": "S 74%, Ga 26%"}, {"frequency_cm-1": 166, "symmetry": "A1", "allowed_in": "Raman", "gruneisen_parameter": 0.1, "slope_cm-1_per_GPa": 0.7, "kinetic_energy_and_motion": "Ga 61%, S 39%"}, {"frequency_cm-1": 178, "symmetry": "A1", "allowed_in": "Raman", "gruneisen_parameter": 0.21, "slope_cm-1_per_GPa": 1.4, "kinetic_energy_and_motion": "Ga 64%, S 36%"}, {"frequency_cm-1": 180, "symmetry": "E", "allowed_in": "Raman and infrared", "gruneisen_parameter": 0.17, "slope_cm-1_per_GPa": 1.1, "kinetic_energy_and_motion": "Ga 68%, S 32%"}, {"frequency_cm-1": 222, "symmetry": "A1", "allowed_in": "Raman", "gruneisen_parameter": 0.9, "slope_cm-1_per_GPa": 7.5, "kinetic_energy_and_motion": "Ga 53%, S 47%"}, {"frequency_cm-1": 241, "symmetry": "A2", "allowed_in": "infrared", "gruneisen_parameter": 0.96, "slope_cm-1_per_GPa": 8.7, "kinetic_energy_and_motion": "S 78%, Ga 22%"}, {"frequency_cm-1": 260, "symmetry": "E", "allowed_in": "Raman and infrared", "gruneisen_parameter": 0.75, "slope_cm-1_per_GPa": 7.4, "kinetic_energy_and_motion": "S 72%, Ga 28%; stretches Ga–S"}, {"frequency_cm-1": 261, "symmetry": "A1", "allowed_in": "Raman", "gruneisen_parameter": 0.83, "slope_cm-1_per_GPa": 8.1, "kinetic_energy_and_motion": "S 61%, Ga 39%"}, {"frequency_cm-1": 270, "symmetry": "E", "allowed_in": "Raman and infrared", "gruneisen_parameter": 0.77, "slope_cm-1_per_GPa": 7.8, "kinetic_energy_and_motion": "S 68%, Ga 32%; stretches Ga–S"}, {"frequency_cm-1": 270, "symmetry": "A2", "allowed_in": "infrared", "gruneisen_parameter": 0.97, "slope_cm-1_per_GPa": 9.9, "kinetic_energy_and_motion": "S 57%, Ga 43%"}, {"frequency_cm-1": 276, "symmetry": "A1", "allowed_in": "Raman", "gruneisen_parameter": 0.97, "slope_cm-1_per_GPa": 10.0, "kinetic_energy_and_motion": "Ga 52%, S 48%; stretches Ga–S"}, {"frequency_cm-1": 277, "symmetry": "E", "allowed_in": "Raman and infrared", "gruneisen_parameter": 0.61, "slope_cm-1_per_GPa": 6.3, "kinetic_energy_and_motion": "S 81%, Ga 19%; stretches Ga–S"}, {"frequency_cm-1": 285, "symmetry": "E", "allowed_in": "Raman and infrared", "gruneisen_parameter": 0.54, "slope_cm-1_per_GPa": 5.8, "kinetic_energy_and_motion": "S 77%, Ga 23%; stretches Ga–S"}, {"frequency_cm-1": 287, "symmetry": "A2", "allowed_in": "infrared", "gruneisen_parameter": 0.36, "slope_cm-1_per_GPa": 3.9, "kinetic_energy_and_motion": "S 79%, Ga 21%; stretches Ga–S"}, {"frequency_cm-1": 289, "symmetry": "A1", "allowed_in": "Raman", "gruneisen_parameter": 0.56, "slope_cm-1_per_GPa": 6.1, "kinetic_energy_and_motion": "S 81%, Ga 19%; stretches Ga–S"}, {"frequency_cm-1": 299, "symmetry": "E", "allowed_in": "Raman and infrared", "gruneisen_parameter": 0.36, "slope_cm-1_per_GPa": 4.1, "kinetic_energy_and_motion": "S 84%, Ga 16%; stretches Ga–S"}, {"frequency_cm-1": 300, "symmetry": "A2", "allowed_in": "infrared", "gruneisen_parameter": 0.42, "slope_cm-1_per_GPa": 4.8, "kinetic_energy_and_motion": "S 80%, Ga 20%; stretches Ga–S"}, {"frequency_cm-1": 306, "symmetry": "E", "allowed_in": "Raman and infrared", "gruneisen_parameter": 0.45, "slope_cm-1_per_GPa": 5.1, "kinetic_energy_and_motion": "S 78%, Ga 22%; stretches Ga–S"}, {"frequency_cm-1": 307, "symmetry": "A1", "allowed_in": "Raman", "gruneisen_parameter": 0.39, "slope_cm-1_per_GPa": 4.5, "kinetic_energy_and_motion": "S 83%, Ga 17%; stretches Ga–S"}, {"frequency_cm-1": 308, "symmetry": "A2", "allowed_in": "infrared", "gruneisen_parameter": 0.38, "slope_cm-1_per_GPa": 4.4, "kinetic_energy_and_motion": "S 79%, Ga 21%; stretches Ga–S"}, {"frequency_cm-1": 315, "symmetry": "E", "allowed_in": "Raman and infrared", "gruneisen_parameter": 0.49, "slope_cm-1_per_GPa": 5.8, "kinetic_energy_and_motion": "S 78%, Ga 22%; stretches Ga–S"}, {"frequency_cm-1": 320, "symmetry": "E", "allowed_in": "Raman and infrared", "gruneisen_parameter": 0.77, "slope_cm-1_per_GPa": 9.3, "kinetic_energy_and_motion": "S 82%, Ga 18%; stretches Ga–S"}, {"frequency_cm-1": 323, "symmetry": "A2", "allowed_in": "infrared", "gruneisen_parameter": 0.38, "slope_cm-1_per_GPa": 4.6, "kinetic_energy_and_motion": "S 77%, Ga 23%; stretches Ga–S"}, {"frequency_cm-1": 324, "symmetry": "E", "allowed_in": "Raman and infrared", "gruneisen_parameter": 0.65, "slope_cm-1_per_GPa": 7.9, "kinetic_energy_and_motion": "S 84%, Ga 16%; stretches Ga–S"}, {"frequency_cm-1": 333, "symmetry": "E", "allowed_in": "Raman and infrared", "gruneisen_parameter": 0.36, "slope_cm-1_per_GPa": 4.5, "kinetic_energy_and_motion": "S 79%, Ga 21%; stretches Ga–S"}, {"frequency_cm-1": 336, "symmetry": "E", "allowed_in": "Raman and infrared", "gruneisen_parameter": 0.49, "slope_cm-1_per_GPa": 6.2, "kinetic_energy_and_motion": "S 83%, Ga 17%; stretches Ga–S"}, {"frequency_cm-1": 340, "symmetry": "A1", "allowed_in": "Raman", "gruneisen_parameter": 0.48, "slope_cm-1_per_GPa": 6.2, "kinetic_energy_and_motion": "S 66%, Ga 34%; stretches Ga–S"}, {"frequency_cm-1": 342, "symmetry": "A1", "allowed_in": "Raman", "gruneisen_parameter": 0.37, "slope_cm-1_per_GPa": 4.8, "kinetic_energy_and_motion": "S 89%; stretches Ga–S"}, {"frequency_cm-1": 345, "symmetry": "E", "allowed_in": "Raman and infrared", "gruneisen_parameter": 0.36, "slope_cm-1_per_GPa": 4.6, "kinetic_energy_and_motion": "S 84%, Ga 16%; stretches Ga–S"}, {"frequency_cm-1": 349, "symmetry": "E", "allowed_in": "Raman and infrared", "gruneisen_parameter": 0.45, "slope_cm-1_per_GPa": 5.9, "kinetic_energy_and_motion": "S 83%, Ga 17%; stretches Ga–S"}, {"frequency_cm-1": 358, "symmetry": "E", "allowed_in": "Raman and infrared", "gruneisen_parameter": 0.34, "slope_cm-1_per_GPa": 4.5, "kinetic_energy_and_motion": "S 80%, Ga 20%; stretches Ga–S"}, {"frequency_cm-1": 359, "symmetry": "A2", "allowed_in": "infrared", "gruneisen_parameter": 0.15, "slope_cm-1_per_GPa": 2.0, "kinetic_energy_and_motion": "S 86%; stretches Ga–S"}, {"frequency_cm-1": 360, "symmetry": "A1", "allowed_in": "Raman", "gruneisen_parameter": 0.4, "slope_cm-1_per_GPa": 5.4, "kinetic_energy_and_motion": "S 69%, Ga 31%; stretches Ga–S"}, {"frequency_cm-1": 371, "symmetry": "E", "allowed_in": "Raman and infrared", "gruneisen_parameter": 0.54, "slope_cm-1_per_GPa": 7.6, "kinetic_energy_and_motion": "S 65%, Ga 35%; stretches Ga–S"}, {"frequency_cm-1": 376, "symmetry": "A1", "allowed_in": "Raman", "gruneisen_parameter": 0.31, "slope_cm-1_per_GPa": 4.4, "kinetic_energy_and_motion": "S 77%, Ga 23%; stretches Ga–S"}, {"frequency_cm-1": 379, "symmetry": "A2", "allowed_in": "infrared", "gruneisen_parameter": 0.09, "slope_cm-1_per_GPa": 1.2, "kinetic_energy_and_motion": "S 75%, Ga 25%; stretches Ga–S"}, {"frequency_cm-1": 393, "symmetry": "E", "allowed_in": "Raman and infrared", "gruneisen_parameter": 0.16, "slope_cm-1_per_GPa": 2.3, "kinetic_energy_and_motion": "S 71%, Ga 29%; stretches Ga–S"}, {"frequency_cm-1": 398, "symmetry": "E", "allowed_in": "Raman and infrared", "gruneisen_parameter": 0.57, "slope_cm-1_per_GPa": 8.6, "kinetic_energy_and_motion": "S 77%, Ga 23%; stretches Ga–S"}, {"frequency_cm-1": 400, "symmetry": "E", "allowed_in": "Raman and infrared", "gruneisen_parameter": 0.15, "slope_cm-1_per_GPa": 2.3, "kinetic_energy_and_motion": "S 67%, Ga 33%; stretches Ga–S"}, {"frequency_cm-1": 405, "symmetry": "A1", "allowed_in": "Raman", "gruneisen_parameter": 0.19, "slope_cm-1_per_GPa": 2.8, "kinetic_energy_and_motion": "S 63%, Ga 37%; stretches Ga–S"}, {"frequency_cm-1": 411, "symmetry": "A2", "allowed_in": "infrared", "gruneisen_parameter": 0.55, "slope_cm-1_per_GPa": 8.5, "kinetic_energy_and_motion": "S 76%, Ga 24%; stretches Ga–S"}], "bulk_modulus_GPa": 27, "percent_change_of_axes_for_1_percent_of_volume": {"a": 0.39, "c": 0.22}}, "structure": {"cell": {"a": 12.852, "c": 16.15}, "sites": [["Ga", "6c", 0, 0, 0.0759], ["Ga", "18f", 0.0073, 0.4177, 0.7498], ["Ga", "18f", 0.0781, 0.1937, 0.2732], ["S", "6c", 0, 0, 0.3257], ["S", "9d", 0.5796, 0, 0], ["S", "9e", 0.1835, 0, 0.5], ["S", "18f", 0.0322, 0.4632, 0.3889], ["S", "18f", 0.0638, 0.8754, 0.1338]], "relaxed_in": "r²SCAN", "starting_structure": "a guess, made by putting other elements into another crystal's structure, and relaxing or resizing it with learned potentials"}, "ground_state": {"method": "r²SCAN", "program": "dft", "energy_above_hull_meV_per_atom": 5, "magnetic_order": "none"}, "notes_on_the_results": {"notes": ["A separate calculation of its harmonic spectrum, by frozen waves, found no imaginary mode at its own wavevectors."]}, "run_times": {"this_property": ["r²SCAN relaxation in a fixed cell, 5 runs (34 atoms, 54 k-points): from 25 s (1 step) to 86 s (6 steps) on 16 vCPUs (AMD EPYC), summing to 4.8 min.", "r²SCAN DFPT Γ-point phonons with their ground state, 3 runs (34 atoms, 3×3×3 k-mesh): 2.6 to 4.4 min each on 16 vCPUs (Intel Xeon), summing to 11 min.", "Together these used 4.3 vCPU-hours."]}}